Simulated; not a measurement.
{"material": "amorphous SiO₂/largely crystalline HfO₂ with an oxide layer of 50% La and 50% Zr, at 3.6×10¹⁴ cations/cm²", "family": "thinner and thicker dipole layers between amorphous silica and largely crystalline hafnia", "design": {"dopant": "La", "codopant": "Zr", "share": 50, "cations": 4}, "added_cations_1e14_per_cm2": {"La": 1.81, "Zr": 1.81}, "method": "Learned potentials made this structure. NEP89 quenched the two films, and PET-MAD relaxed them, and then, with every mass set to 25 u, melted the middle of the stack at 5000 K, held it at 3200 K for 4.5 ps, cooled it to 1400 K in 9 ps and then to 100 K, and relaxed it. r²SCAN at 500 eV (PAW, Γ point, dipole correction) then relaxed it for up to 12 steps, towards 0.12 eV/Å. Atoms tagged 0 stayed where the potentials put them, and those tagged 2 moved as one body. The undoped stacks' and crystalline oxides' values were calculated beforehand in the DFT code, with the same PAW files. A threshold shift is the vacuum step of a blank, which is the same stack with a layer of HfO₂, less this stack's. The blank's layer has as many cations as this one. What HSE06 adds to the blank is taken from a blank with eight. No cell was tested for whether bonds still join the silica to the hafnia.", "check_against_measurements": "At this dose the method failed its check. With La, Al and Y, mean shifts from the blank were 0.165 V off, where predicting no shift gives 0.166, though the three came out in the measured order. From the stack with no layer, which wasn't the check's zero, they were 0.05 V off. The measured values were interpolated or scaled from other doses, and the other elements and quantities are unchecked at this one. Measured with La alone, in other stacks: −55 mV for each 10¹⁴/cm² (Suarez-Segovia et al., IEEE Electron Device Letters), and −0.35 V from a cap of unknown dose (Sato et al., VLSI Symposium 2008). No measured shift was compared for Zr.", "limits": "There is no silicon channel, gate metal or fixed charge, and the layer was put at the interface by hand. The potentials have no explicit long-range electrostatics. PET-MAD's energies favour large dipoles more than r²SCAN's do, so it probably exaggerates differences between layers. The slab's free faces can set its gap. The melt's height is fixed by an assumed volume for each oxide, which the added thickness mostly repeats.", "note": "This is one small glass. Its step scatters from glass to glass by 0.6 to 1.2 V, depending on the layer, so only the mean of many is a prediction. A state's shares are as the DFT code divides it among the atoms, and another division would give other shares.", "zero_of_the_shifts": "The blank only adds HfO₂ to HfO₂, which should shift nothing, yet its vacuum step lies 0.21 ± 0.05 V from that of the stack with no layer, for an unknown cause. So the zero of these shifts is unsure by about that much, and those from the blank were mostly more negative than the measured ones.", "threshold_shift_of_all_cells_V": {"mean": -0.257, "standard_error": 0.071, "cells": 127, "mean_from_the_stack_with_no_layer": -0.046}, "r2SCAN": {"vacuum_step_hafnia_less_silica_eV": -0.607, "slab_gap_eV": 3.676, "highest_filled_state_shares": {"O": 0.96, "Si": 0.0, "Hf": 0.04, "Zr": 0.0, "La": 0.0}, "lowest_empty_state_shares": {"O": 0.39, "Si": 0.01, "Hf": 0.18, "Zr": 0.32, "La": 0.1}, "threshold_shift_V": -0.056, "largest_force_left_eV_per_angstrom": 0.101, "dopants": {"La": {"effective_coordination_number": 5.15, "oxygen_bond_angstrom": 2.405, "share_of_its_oxygens_on_Si": 0.6, "share_of_its_oxygens_on_Hf": 0.5}, "Zr": {"effective_coordination_number": 4.37, "oxygen_bond_angstrom": 2.013, "share_of_its_oxygens_on_Si": 0.56, "share_of_its_oxygens_on_Hf": 0.44}}, "Si_O_Si_bridges": 40, "oxygens_on_one_Si": 16, "O_O_bonds": 0}, "structure_from_the_learned_potentials": {"cell_angstrom": [10.5, 10.5, 28.0], "elements": "O Si Si O Si Si O O O O O O O O Si Si O Si O O Si O Si O O O O O O O O O Si Si Si Si O Si O O O O O O O O O Si Si Si O O Si O Si Si Si O O Si O Si O O O O O O O O Si O O O O Hf O Hf Hf O O Hf O O Hf O O O O O O O O O Hf O O O O Hf Hf O Hf Hf Hf O O Hf O Hf O O Hf Hf Hf O Hf O Hf Hf O Hf O O O O O O O O O O O O Hf O O Hf O O Hf Hf O O O O Zr La Zr O O La O O O", "tags": "00111101010010011110101010000111100000111001111110000100010111100000100121211221211121122222111212121221122221222221121211111112212111122221121211111111111", "positions_angstrom": [[3.792, 8.636, 7.776], [7.759, 6.128, 6.043], [10.037, 1.216, 9.612], [7.405, 9.168, 11.73], [0.291, 8.588, 9.141], [3.419, 10.375, 12.078], [2.529, 9.743, 5.847], [3.818, 5.404, 9.925], [0.84, 8.974, 7.65], [9.669, 7.375, 9.12], [9.82, 1.981, 8.179], [0.315, 0.647, 6.159], [1.504, 7.978, 10.056], [5.934, 2.507, 5.753], [5.158, 8.145, 8.517], [8.088, 9.806, 13.092], [7.723, 3.455, 11.992], [3.168, 1.284, 9.176], [7.118, 9.325, 14.334], [5.305, 6.587, 8.135], [1.741, 3.228, 10.626], [7.894, 6.068, 7.654], [5.329, 5.52, 12.367], [7.062, 10.428, 5.707], [6.456, 3.096, 9.746], [6.581, 5.103, 5.595], [7.075, 1.338, 7.905], [5.059, 8.904, 5.47], [7.426, 7.683, 5.634], [5.318, 8.499, 10.076], [4.982, 9.814, 12.216], [6.265, 0.533, 10.285], [7.294, 4.197, 10.598], [0.003, 4.905, 6.182], [1.467, 10.311, 6.932], [2.9, 5.617, 5.976], [6.392, 8.9, 7.775], [5.436, 4.038, 6.06], [4.829, 4.09, 12.918], [4.144, 6.632, 12.246], [8.835, 1.569, 10.633], [0.161, 3.307, 6.029], [8.515, 2.015, 5.856], [6.31, 5.391, 11.081], [1.791, 0.954, 16.512], [3.398, 1.114, 13.076], [2.958, 2.843, 9.631], [8.726, 2.166, 12.154], [6.098, 1.643, 9.125], [7.073, 1.446, 6.286], [10.377, 5.223, 7.781], [4.625, 1.343, 8.484], [3.629, 8.592, 6.14], [8.57, 4.896, 9.828], [6.535, 8.962, 6.136], [9.963, 1.967, 6.559], [4.356, 5.309, 8.4], [1.102, 4.747, 10.671], [9.2, 5.596, 5.461], [4.105, 2.538, 17.11], [3.155, 0.294, 10.504], [6.047, 9.628, 11.001], [10.222, 10.08, 9.622], [1.372, 5.433, 5.508], [4.016, 4.548, 5.389], [2.956, 5.472, 7.602], [5.168, 4.098, 7.676], [2.117, 0.875, 8.005], [0.77, 1.973, 10.333], [3.246, 7.139, 5.568], [9.157, 5.873, 8.634], [8.088, 0.946, 13.027], [4.176, 7.553, 22.611], [0.56, 9.244, 18.955], [0.678, 10.368, 22.566], [7.508, 5.805, 17.929], [5.646, 6.478, 18.028], [0.678, 3.748, 21.076], [4.178, 8.999, 21.089], [9.321, 1.771, 17.07], [5.93, 5.163, 20.594], [1.982, 5.303, 16.395], [7.584, 1.287, 19.012], [0.348, 4.34, 16.884], [4.177, 3.747, 21.078], [9.482, 9.348, 16.858], [5.5, 3.097, 17.678], [5.93, 10.412, 20.604], [0.677, 5.113, 22.551], [7.676, 10.367, 22.565], [7.68, 5.114, 22.551], [2.428, 5.161, 20.595], [6.811, 0.58, 16.741], [5.406, 8.809, 16.524], [4.032, 7.549, 17.541], [7.675, 2.309, 22.607], [2.779, 3.478, 17.387], [7.675, 7.554, 22.61], [0.682, 6.842, 15.8], [5.927, 6.409, 22.181], [7.439, 2.615, 17.469], [4.176, 2.307, 22.609], [0.678, 9.001, 21.091], [2.295, 10.414, 18.231], [7.483, 9.145, 16.334], [2.428, 2.633, 20.794], [9.428, 7.886, 20.799], [7.678, 9.0, 21.09], [9.426, 10.413, 20.61], [0.738, 2.422, 17.196], [5.927, 7.886, 20.798], [2.427, 10.414, 20.607], [9.427, 6.408, 22.181], [9.426, 1.166, 22.19], [2.427, 6.409, 22.181], [3.638, 6.68, 15.708], [9.34, 0.201, 18.514], [0.678, 2.309, 22.606], [0.369, 7.668, 17.63], [5.927, 1.162, 22.188], [7.619, 4.417, 16.27], [0.616, 4.526, 13.036], [2.291, 8.869, 17.008], [9.224, 6.754, 18.17], [0.671, 1.318, 18.844], [4.19, 9.197, 18.92], [7.664, 7.079, 16.017], [9.427, 2.634, 20.796], [4.182, 10.365, 22.563], [6.244, 6.187, 13.59], [4.179, 5.113, 22.551], [9.542, 9.203, 13.318], [1.402, 6.403, 12.706], [2.143, 6.512, 18.006], [3.487, 2.941, 13.761], [9.428, 5.161, 20.594], [5.926, 2.634, 20.795], [7.676, 3.748, 21.077], [2.428, 7.887, 20.799], [4.04, 1.106, 17.976], [5.874, 0.014, 18.506], [2.427, 1.164, 22.189], [7.782, 4.029, 18.852], [0.678, 7.554, 22.61], [10.038, 2.816, 12.814], [4.233, 2.431, 15.507], [7.842, 5.632, 14.713], [0.891, 8.33, 14.088], [2.41, 6.458, 10.965], [9.508, 5.491, 13.76], [7.495, 9.236, 18.63], [4.794, 8.121, 14.212], [2.648, 9.128, 12.764], [2.171, 3.251, 12.187], [1.957, 4.166, 14.541]]}, "structure_after_r2SCAN": {"cell_angstrom": [10.5, 10.5, 28.0], "elements": "O Si Si O Si Si O O O O O O O O Si Si O Si O O Si O Si O O O O O O O O O Si Si Si Si O Si O O O O O O O O O Si Si Si O O Si O Si Si Si O O Si O Si O O O O O O O O Si O O O O Hf O Hf Hf O O Hf O O Hf O O O O O O O O O Hf O O O O Hf Hf O Hf Hf Hf O O Hf O Hf O O Hf Hf Hf O Hf O Hf Hf O Hf O O O O O O O O O O O O Hf O O Hf O O Hf Hf O O O O Zr La Zr O O La O O O", "tags": "00111101010010011110101010000111100000111001111110000100010111100000100121211221211121122222111212121221122221222221121211111112212111122221121211111111111", "positions_angstrom": [[3.792, 8.636, 7.776], [7.759, 6.128, 6.043], [10.028, 1.219, 9.612], [7.389, 9.174, 11.712], [0.274, 8.599, 9.133], [3.397, 10.408, 12.049], [2.529, 9.743, 5.847], [3.813, 5.382, 9.916], [0.84, 8.974, 7.65], [9.658, 7.382, 9.11], [9.82, 1.981, 8.179], [0.315, 0.647, 6.159], [1.492, 8.009, 10.04], [5.934, 2.507, 5.753], [5.158, 8.145, 8.517], [8.049, 9.841, 13.074], [7.705, 3.471, 11.967], [3.164, 1.296, 9.164], [7.064, 9.372, 14.294], [5.305, 6.587, 8.135], [1.702, 3.274, 10.544], [7.894, 6.068, 7.654], [5.295, 5.515, 12.307], [7.062, 10.428, 5.707], [6.446, 3.109, 9.728], [6.581, 5.103, 5.595], [7.075, 1.338, 7.905], [5.059, 8.904, 5.47], [7.426, 7.683, 5.634], [5.308, 8.517, 10.072], [4.971, 9.891, 12.197], [6.274, 0.548, 10.272], [7.282, 4.209, 10.577], [0.003, 4.905, 6.182], [1.467, 10.311, 6.932], [2.9, 5.617, 5.976], [6.392, 8.9, 7.775], [5.436, 4.038, 6.06], [4.802, 4.084, 12.857], [4.101, 6.615, 12.189], [8.816, 1.577, 10.612], [0.161, 3.307, 6.029], [8.515, 2.015, 5.856], [6.291, 5.406, 11.03], [1.589, 1.029, 16.419], [3.295, 1.166, 13.011], [2.928, 2.86, 9.572], [8.699, 2.176, 12.131], [6.095, 1.653, 9.119], [7.073, 1.446, 6.286], [10.377, 5.223, 7.781], [4.625, 1.343, 8.484], [3.629, 8.592, 6.14], [8.57, 4.896, 9.821], [6.535, 8.962, 6.136], [9.963, 1.967, 6.559], [4.356, 5.309, 8.4], [1.053, 4.785, 10.538], [9.2, 5.596, 5.461], [3.892, 2.611, 17.036], [3.137, 0.299, 10.474], [6.036, 9.651, 10.992], [10.205, 10.085, 9.616], [1.372, 5.433, 5.508], [4.016, 4.548, 5.389], [2.956, 5.472, 7.602], [5.168, 4.098, 7.676], [2.117, 0.875, 8.005], [0.764, 1.978, 10.324], [3.246, 7.139, 5.568], [9.157, 5.873, 8.634], [8.032, 0.981, 13.007], [3.904, 7.654, 22.518], [0.327, 9.33, 18.868], [0.406, 10.468, 22.473], [7.287, 5.868, 17.853], [5.428, 6.573, 17.892], [0.406, 3.848, 20.983], [3.906, 9.1, 20.996], [9.098, 1.83, 16.965], [5.658, 5.263, 20.502], [1.781, 5.366, 16.302], [7.355, 1.369, 18.927], [0.131, 4.407, 16.729], [3.905, 3.848, 20.985], [9.26, 9.427, 16.807], [5.292, 3.152, 17.603], [5.658, 10.513, 20.512], [0.405, 5.214, 22.458], [7.403, 10.468, 22.472], [7.408, 5.215, 22.458], [2.156, 5.262, 20.502], [6.584, 0.648, 16.664], [5.171, 8.859, 16.374], [3.812, 7.642, 17.422], [7.403, 2.41, 22.514], [2.575, 3.566, 17.278], [7.403, 7.655, 22.517], [0.448, 6.904, 15.724], [5.655, 6.51, 22.088], [7.231, 2.689, 17.37], [3.904, 2.408, 22.516], [0.406, 9.102, 20.998], [2.06, 10.484, 18.139], [7.277, 9.2, 16.319], [2.156, 2.734, 20.701], [9.156, 7.987, 20.706], [7.406, 9.101, 20.997], [9.154, 10.514, 20.516], [0.506, 2.488, 17.072], [5.655, 7.987, 20.705], [2.155, 10.514, 20.514], [9.155, 6.509, 22.088], [9.154, 1.267, 22.097], [2.155, 6.51, 22.088], [3.391, 6.783, 15.573], [9.119, 0.295, 18.435], [0.406, 2.41, 22.513], [0.16, 7.737, 17.56], [5.655, 1.263, 22.095], [7.445, 4.477, 16.195], [0.542, 4.567, 12.956], [2.036, 8.941, 16.898], [9.012, 6.815, 18.072], [0.445, 1.412, 18.735], [3.937, 9.286, 18.803], [7.469, 7.14, 15.946], [9.154, 2.735, 20.703], [3.91, 10.466, 22.47], [6.194, 6.192, 13.528], [3.906, 5.214, 22.458], [9.519, 9.27, 13.269], [1.346, 6.432, 12.636], [1.941, 6.574, 17.902], [3.403, 2.993, 13.693], [9.156, 5.262, 20.501], [5.654, 2.735, 20.702], [7.404, 3.849, 20.984], [2.156, 7.988, 20.706], [3.793, 1.202, 17.922], [5.638, 0.144, 18.438], [2.155, 1.265, 22.096], [7.537, 4.098, 18.764], [0.406, 7.654, 22.517], [10.028, 2.803, 12.772], [4.072, 2.454, 15.444], [7.792, 5.691, 14.67], [0.868, 8.4, 14.066], [2.379, 6.462, 10.922], [9.441, 5.492, 13.691], [7.218, 9.31, 18.542], [4.739, 8.131, 14.132], [2.666, 9.137, 12.729], [2.15, 3.358, 12.095], [1.854, 4.203, 14.464]]}, "run_times": ["melt and quench of 2 cells with the learned potential PET-MAD, 64 runs (155 atoms): 3,767 to 5,596 s each on 4 vCPUs (AMD EPYC, Intel Xeon).", "r²SCAN relaxation, 128 runs (155 atoms): 109 to 782 s each on 16 vCPUs (AMD EPYC, Intel Xeon).", "HSE06 single point, 3 runs (155 atoms): 532 to 714 s each on 16 vCPUs (AMD EPYC, Intel Xeon)."]}